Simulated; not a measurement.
{"formula": "Rb3Tl2I5", "space_group": "C2/m", "property": "point defect", "of": {"defect": "interstitial H"}, "method": {"name": "HSE06 supercell at one k-point, with the atoms held where r²SCAN+rVV10 left them after a search in PBEsol, and corrected for its size", "program": "VASP 6.6.1, with our DFT code for the band gap and the permittivities, and pydefect 0.10.1 for the correction", "known_error": "Hydrogen's levels were 0.09 eV from measured ones on average in eight semiconductors, though in wide gaps it came out deep where a shallow state is also seen; it binds localised holes less deeply than our study in r²SCAN, by up to 2 eV in the widest gaps."}, "notes": ["Charges from +1 to −1 were calculated, in a supercell of 50 atoms whose images lie 12.4 Å apart. There, at one mean-value k-point, away from Γ, VASP relaxed twelve defect structures with PBEsol, and then, with r²SCAN+rVV10, the best at each charge that the defect held. A relaxation stops, often at its first step in the second functional, once it is predicted to gain under 4 meV more in the first or 8 meV in the second, and that gain is counted. One that runs out of steps may have up to 50 meV left. The size correction (after Kumagai and Oba) uses a static permittivity of 6.9 to 8.9 by axis.", "Only its likeliest places were calculated, so a lower one may have been missed. Only the nearest neighbours are listed, so longer bonds may be left out.", "In such a compound of Tl, HSE06's gap may be too wide as well as too narrow, and the levels' depths err with it.", "The remaining notes are on the crystal's structure and ground state.", "Without spin–orbit coupling, the gap in r²SCAN+rVV10 of a halide of Tl or Pb is typically about 10% too narrow.", "With spin–orbit coupling a gap in r²SCAN+rVV10 is usually too narrow, so it needn't be nearer the real one than the gap without."], "values": {"host_band_gap_eV": 3.81, "stable_charges": [1, -1], "transition_levels": [{"charges": "+1/-1", "above_valence_band_eV": 1.82, "below_conduction_band_eV": 1.99}]}, "structure": {"cell": {"a": 16.777, "b": 5.072, "c": 12.377, "beta": 119.38}, "sites": [["Rb", "2a", 0, 0, 0], ["Rb", "4i", 0.2038, 0, 0.7958], ["Tl", "4i", 0.4021, 0, 0.5961], ["I", "2c", 0, 0, 0.5], ["I", "4i", 0.1962, 0, 0.3111], ["I", "4i", 0.402, 0, 0.1075]], "relaxed_in": "r²SCAN+rVV10", "starting_structure": "a calculated one from the Alexandria database"}, "ground_state": {"method": "r²SCAN+rVV10", "program": "our DFT code", "energy_above_hull_meV_per_atom": 13, "magnetic_order": "none"}, "notes_on_the_results": {"notes": ["VASP then ran HSE06 on four of the defect's structures and on the perfect cell, with the atoms held. Those are the states that were stable in r²SCAN or might become so, and the hybrid hasn't tested any other charge. The valence-band top is the perfect cell's highest level, moved by r²SCAN's step from its k-point to the true top, and the gap of 3.8 eV is HSE06's by our DFT code. These values leave out spin–orbit coupling, which narrows the ground state's gap by 0.44 eV.", "As the Fermi level rises through the gap, the defect's charge goes from +1 to −1. (+1/−1) lies 1.82 eV above the valence-band top and 1.99 eV below the conduction-band bottom. It takes more than one electron at once (negative U), and there the charge 0 lies 0.46 eV higher.", "Counting from the valence-band top, the study from r²SCAN+rVV10's energies, in the same gap, has (+1/0) at 1.64 eV; (0/−1) at 1.80 eV. That study's energy at a charge of 0 isn't plain r²SCAN's, whose self-interaction tends to spread a carrier. The trapped hole's energy is taken from its orbital, as calculated in the same structure without that carrier.", "At a charge of +1, it has 2 I at 1.91 to 1.97 Å. At a charge of −1, it has 2 Tl at 2.17 Å and 2 Rb at 3.03 Å, and 2 Tl atoms have moved 0.7 Å towards it.", "With self-interaction taken out, the study in r²SCAN traps a hole 1.80 eV from the valence-band top, at a charge of 0. Methods can differ by half an eV or more on such a carrier, even on one structure."]}, "run_times": {"this_property": ["Our DFT code, r²SCAN single point, 2 runs (10 atoms): 10 s (20 k-points) and 22 s (108 k-points) on 4 vCPUs (Intel Xeon).", "Our DFT code, r²SCAN single point with band energies (10 atoms, 20 k-points, bands at 62 k-points): 12 s on 16 vCPUs (Intel Xeon).", "Our DFT code, r²SCAN single point with band energies, 2 runs (10 atoms): 16 s (54 k-points, bands at 4 k-points) and 44 s (20 k-points, bands at 44 k-points) on 4 vCPUs (Intel Xeon).", "Our DFT code, HSE06 single point with band energies (10 atoms, 16 k-points, bands at 4 k-points): 77 s on 16 vCPUs (AMD EPYC).", "Our DFT code, r²SCAN DFPT Γ-point phonons, permittivity and Born charges with their ground state (10 atoms, 20 k-points, further k-points of its own for the field's response): 71 s on 16 vCPUs (Intel Xeon).", "pydefect, finite-size charge corrections, 21 runs: 1 to 6 s each on 4 vCPUs, summing to 54 s.", "Its runs, timed or not, include those on the perfect crystal, and the semilocal search for the defect's structures."]}}